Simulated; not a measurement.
{"formula": "Ca7InN4", "space_group": "Pbam", "property": "electric field gradients and quadrupole couplings", "method": {"name": "r²SCAN", "program": "dft", "known_error": "In our tests on 74 crystals, none a known magnet or with a U, 83 quadrupole couplings lay typically 10% from the measured ones, but small ones can be far off, and in four salts with nearly degenerate d orbitals Fe's Mössbauer splittings were mostly 1.6 to 3 times too large."}, "notes": ["Spin–orbit coupling is left out, which can move the gradients at and beside In. In our tests it moved some heavy elements' by next to nothing, and Bi's in Bi₂Se₃ by over half.", "The gradients are those of the magnetic state, whose order, uneven filling of the orbitals or slight distortion can give a site a gradient or an asymmetry that the structure's symmetry forbids."], "caution": "Some of these results are doubtful; see the notes after them.", "values": {"sites": null}, "structure": {"cell": {"a": 11.601, "b": 12.006, "c": 3.603}, "sites": [["Ca", "2a", 0, 0, 0], ["Ca", "4g", 0.2354, 0.1717, 0], ["Ca", "4h", 0.0212, 0.7667, 0.5], ["Ca", "4h", 0.2325, 0.929, 0.5], ["In", "2c", 0, 0.5, 0], ["N", "4g", 0.1411, 0.8322, 0], ["N", "4h", 0.13, 0.1019, 0.5]], "relaxed_in": "r²SCAN", "starting_structure": "a calculated one from the Alexandria database"}, "ground_state": {"method": "r²SCAN", "program": "dft", "energy_above_hull_meV_per_atom": 9, "magnetic_order": "antiferromagnetic"}, "notes_on_the_results": {"notes": ["The gradients are for atoms at rest. Vzz is the tensor's principal value of largest size, in 10²¹ V/m², and η its asymmetry. C_Q is the size of eQVzz/h, for ¹¹⁵In, which has spin 9/2 and Q = +772 mb (Stone, IAEA, INDC(NDS)-0833, 2021). A site's number counts its element's sites in the structure's order. None is given as a value, since a gradient at In didn't settle.", "The gradient at In didn't settle, since its Vzz of about −5.65 changes by 8.38 on a coarser mesh of k-points.", "Vzz at other sites: Ca1 +1.07, Ca2 +8.95, Ca3 +2.79, Ca4 +2.72, N1 −1.10, N2 +1.47 (with η = 0.82, so of unsure sign).", "At another element's site that isn't called unsure, a coarser mesh of k-points may change the gradient by up to a quarter, or by 0.04 × 10²¹ V/m² where it is small.", "The remaining notes are on the crystal's structure and ground state.", "Only some starts reach its moments, and DFT often gives such a metal moments that the real one lacks, so this one's may not be real.", "The ground state's bands, in r²SCAN, touch or overlap only slightly, and that functional can close a real gap."]}, "run_times": {"this_property": ["r²SCAN single point with electric field gradients, 2 runs (48 atoms, spin-polarised): 3.5 min (54 k-points) and 4.8 min (90 k-points) on 16 vCPUs (AMD EPYC)."]}}